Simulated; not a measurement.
{"material": "amorphous Hf₀.₉Sc₀.₁O₁.₉₅ on InSb", "family": "amorphous insulators on silicon, germanium and other cubic channels", "design": {"channel": "InSb", "host": "Hf", "guest": "Sc", "share": 0.1, "nitrogen": 0}, "what": "one cell of amorphous Hf₀.₉Sc₀.₁O₁.₉₅", "formula": "Hf32Sc4O70", "method": "Quenched from the melt with the learned potential PET-MAD, which also gave the vibrations, and relaxed with its cell in r²SCAN (our DFT code). The gap with vibrations is from one snapshot, so its difference from the gap at rest is noisy. A gap is at Γ. It passes over one filled level for every 20 anions, and up to as many empty ones that are spread over fewer than ten atoms. The optical permittivity is from r²SCAN in VASP.", "check_against_measurements": {"summary": "This method failed its check, against internal photoemission from one group on 12 channels and photoemission from seven groups on silicon. Between channels, a change in the insulator's conduction edge over the channel's valence edge was 0.68 eV off (root mean square), where 0.5 was allowed and predicting no change gives 0.70. A change of insulator was 0.69 eV off for electrons, against 0.64, and 0.87 for holes, against 0.92. Without silica, both were about twice as far off as predicting no change. Against internal photoemission, the conduction edges of insulators other than silica lay 0.5 eV too low on silicon, on average, and 0.5 eV too high on germanium. Barriers for holes were 0.7 eV too high on average, and Al₂O₃'s and HfO₂'s on silicon 0.9 to 2.3 eV too high. Nine of the alloy channels weren't compared, SiGe among them. The channel's gap, which the barrier for electrons subtracts, is unchecked, as are the density, the permittivity and the bonds.", "properties": {}}, "caveats": ["By our own rule, a cell is partly crystallised if its cations' strongest Bragg peak is over half a perfect crystal's. Glassy ones have 0.15 to 0.4 of it, and some lie between.", "The hybrid's gaps of these glasses can miss those of real films by about 2 eV either way. Silica's is 9.9 eV against a measured 8.9 (Afanas'ev and Stesmans, 2000)."], "quench_ps": 13.8, "partly_crystallised": false, "density_g_cm3": 8.853, "optical_permittivity_zz": 4.283, "gap_ev": {"r2scan": 4.67, "hse06": 5.823, "dielectric_dependent_pbe0": 6.429, "dielectric_dependent_pbe0_with_vibrations": 5.959}, "cations": {"Hf": {"anions_around": 6.531, "median_bond_angstrom": 2.11}, "Sc": {"anions_around": 6.5, "median_bond_angstrom": 2.146}}, "largest_force_left_ev_angstrom": 0.02, "structure_from_learned_potential": {"lattice_angstrom": [[10.964, 0.0, 0.0], [0.0, 10.964, 0.0], [0.0, 0.0, 10.964]], "sites_fractional": [["O", 0.5283, 0.2908, 0.6452], ["Sc", 0.2765, 0.7113, 0.0202], ["O", 0.0285, 0.4899, 0.6818], ["O", 0.3712, 0.3096, 0.8643], ["Hf", 0.7128, 0.2281, 0.2582], ["Hf", 0.4877, 0.5239, 0.2233], ["Hf", 0.8214, 0.1864, 0.527], ["Hf", 0.5898, 0.714, 0.4352], ["Hf", 0.8573, 0.4669, 0.604], ["Hf", 0.2918, 0.443, 0.7725], ["O", 0.1882, 0.6028, 0.3918], ["O", 0.559, 0.1001, 0.8814], ["O", 0.1219, 0.1261, 0.2448], ["O", 0.404, 0.7512, 0.8991], ["O", 0.9685, 0.5008, 0.4554], ["O", 0.0189, 0.7206, 0.5642], ["O", 0.1303, 0.3407, 0.8563], ["Hf", 0.8282, 0.7589, 0.8465], ["O", 0.1399, 0.8484, 0.0156], ["O", 0.0937, 0.387, 0.1217], ["O", 0.5502, 0.7136, 0.2263], ["O", 0.0367, 0.084, 0.7666], ["O", 0.7174, 0.8652, 0.2251], ["Hf", 0.6451, 0.2368, 0.7792], ["O", 0.0033, 0.2511, 0.5475], ["O", 0.1718, 0.3658, 0.3601], ["O", 0.8199, 0.5899, 0.1211], ["O", 0.6648, 0.4786, 0.6046], ["O", 0.234, 0.5942, 0.6426], ["O", 0.0548, 0.1615, 0.9891], ["O", 0.21, 0.8027, 0.7627], ["O", 0.6054, 0.0841, 0.1947], ["Hf", 0.2907, 0.2288, 0.2909], ["Hf", 0.8635, 0.9619, 0.2658], ["Hf", 0.5838, 0.3744, 0.4672], ["O", 0.978, 0.8357, 0.7608], ["O", 0.139, 0.9332, 0.5076], ["O", 0.5017, 0.5478, 0.4098], ["O", 0.3642, 0.0397, 0.279], ["Hf", 0.1001, 0.101, 0.584], ["O", 0.7941, 0.1535, 0.8824], ["Hf", 0.0868, 0.7711, 0.3952], ["O", 0.9877, 0.659, 0.2735], ["O", 0.8244, 0.3006, 0.6961], ["O", 0.8125, 0.6279, 0.7032], ["O", 0.9756, 0.6418, 0.8992], ["O", 0.9016, 0.386, 0.9435], ["Hf", 0.3728, 0.2049, 0.5866], ["Hf", 0.322, 0.9475, 0.4468], ["O", 0.7877, 0.3727, 0.4488], ["Sc", 0.9988, 0.2241, 0.1543], ["Hf", 0.1992, 0.5061, 0.2301], ["Hf", 0.3732, 0.7272, 0.6973], ["O", 0.4205, 0.2864, 0.421], ["O", 0.6902, 0.1079, 0.6489], ["Hf", 0.0818, 0.6694, 0.7323], ["Hf", 0.879, 0.8556, 0.5865], ["O", 0.6508, 0.1991, 0.4309], ["Hf", 0.4452, 0.9298, 0.9169], ["O", 0.3697, 0.8876, 0.0965], ["O", 0.3396, 0.7913, 0.5362], ["Hf", 0.1426, 0.4697, 0.5157], ["Sc", 0.1222, 0.9355, 0.8466], ["O", 0.2644, 0.3632, 0.6107], ["O", 0.0198, 0.9008, 0.197], ["O", 0.2455, 0.1364, 0.4611], ["Hf", 0.8603, 0.5226, 0.307], ["Hf", 0.2457, 0.197, 0.9298], ["O", 0.7458, 0.8788, 0.7355], ["O", 0.4702, 0.896, 0.7405], ["Hf", 0.7378, 0.424, 0.0315], ["O", 0.2057, 0.5716, 0.8778], ["O", 0.3368, 0.6167, 0.1631], ["Hf", 0.0602, 0.4824, 0.9642], ["Hf", 0.602, 0.9491, 0.6263], ["O", 0.281, 0.018, 0.9082], ["Hf", 0.9553, 0.2282, 0.8396], ["Hf", 0.6211, 0.5734, 0.752], ["Hf", 0.6832, 0.719, 0.0926], ["O", 0.6723, 0.6772, 0.9038], ["O", 0.1214, 0.6111, 0.0889], ["O", 0.8431, 0.0985, 0.1277], ["O", 0.8553, 0.1292, 0.3495], ["Hf", 0.6904, 0.0782, 0.0203], ["O", 0.4403, 0.5502, 0.7586], ["O", 0.9144, 0.0306, 0.5739], ["Hf", 0.205, 0.9754, 0.1627], ["O", 0.8475, 0.3567, 0.1975], ["O", 0.7412, 0.6257, 0.3849], ["O", 0.6117, 0.3852, 0.2766], ["O", 0.662, 0.4129, 0.8555], ["Hf", 0.5143, 0.9236, 0.2168], ["O", 0.3498, 0.3953, 0.211], ["O", 0.5578, 0.707, 0.6235], ["O", 0.2917, 0.172, 0.1004], ["O", 0.5974, 0.5383, 0.0771], ["O", 0.2268, 0.8537, 0.3006], ["O", 0.9207, 0.8582, 0.4058], ["O", 0.4529, 0.0412, 0.5525], ["Sc", 0.9909, 0.741, 0.0989], ["O", 0.5977, 0.9046, 0.0278], ["O", 0.2458, 0.1347, 0.6988], ["O", 0.8379, 0.819, 0.0194], ["O", 0.7072, 0.8579, 0.5059], ["O", 0.6666, 0.2614, 0.0643], ["O", 0.4994, 0.8725, 0.3893]]}, "structure_after_r2scan": {"lattice_angstrom": [[11.055, -0.072, -0.182], [-0.072, 10.598, 0.075], [-0.182, 0.075, 11.228]], "sites_fractional": [["O", 0.5248, 0.2851, 0.6521], ["Sc", 0.2743, 0.7197, 0.019], ["O", 0.0223, 0.4863, 0.6859], ["O", 0.3665, 0.3159, 0.8835], ["Hf", 0.7116, 0.2273, 0.258], ["Hf", 0.4867, 0.526, 0.2199], ["Hf", 0.8209, 0.1851, 0.5252], ["Hf", 0.5931, 0.7122, 0.4318], ["Hf", 0.8563, 0.4742, 0.6017], ["Hf", 0.2898, 0.443, 0.7776], ["O", 0.19, 0.5973, 0.4051], ["O", 0.5671, 0.1013, 0.8827], ["O", 0.1145, 0.1243, 0.2443], ["O", 0.4023, 0.7553, 0.9033], ["O", 0.966, 0.5115, 0.4606], ["O", 0.025, 0.7221, 0.5699], ["O", 0.1283, 0.3431, 0.861], ["Hf", 0.8325, 0.7672, 0.8463], ["O", 0.1368, 0.8618, 0.0139], ["O", 0.1074, 0.3835, 0.1174], ["O", 0.5528, 0.717, 0.2208], ["O", 0.0425, 0.1, 0.7563], ["O", 0.7256, 0.8641, 0.2185], ["Hf", 0.6536, 0.2302, 0.7742], ["O", 0.009, 0.2602, 0.5382], ["O", 0.1625, 0.3648, 0.3586], ["O", 0.8218, 0.6002, 0.1194], ["O", 0.6623, 0.4792, 0.601], ["O", 0.2295, 0.5889, 0.6507], ["O", 0.0547, 0.1538, 0.9891], ["O", 0.2124, 0.8074, 0.7657], ["O", 0.605, 0.0829, 0.1893], ["Hf", 0.2848, 0.2314, 0.2973], ["Hf", 0.8684, 0.9575, 0.2736], ["Hf", 0.5809, 0.3698, 0.4644], ["O", 0.9812, 0.8416, 0.7588], ["O", 0.1329, 0.9322, 0.4882], ["O", 0.5016, 0.5464, 0.4035], ["O", 0.3635, 0.0387, 0.284], ["Hf", 0.099, 0.0972, 0.574], ["O", 0.8005, 0.1475, 0.8859], ["Hf", 0.0874, 0.7643, 0.4], ["O", 0.0033, 0.6411, 0.2674], ["O", 0.831, 0.3002, 0.6948], ["O", 0.8137, 0.6412, 0.691], ["O", 0.9738, 0.6443, 0.8989], ["O", 0.9055, 0.3842, 0.9528], ["Hf", 0.371, 0.1959, 0.5899], ["Hf", 0.32, 0.9455, 0.4451], ["O", 0.7881, 0.3729, 0.4507], ["Sc", 0.9966, 0.2262, 0.148], ["Hf", 0.194, 0.5187, 0.2374], ["Hf", 0.3699, 0.7314, 0.7008], ["O", 0.4166, 0.2878, 0.4307], ["O", 0.694, 0.1057, 0.6452], ["Hf", 0.0823, 0.6705, 0.735], ["Hf", 0.8771, 0.8439, 0.5851], ["O", 0.6504, 0.1943, 0.4284], ["Hf", 0.4447, 0.9396, 0.9147], ["O", 0.365, 0.8961, 0.0939], ["O", 0.3308, 0.791, 0.542], ["Hf", 0.1336, 0.4528, 0.5189], ["Sc", 0.13, 0.9511, 0.8385], ["O", 0.2543, 0.3465, 0.6258], ["O", 0.0181, 0.8926, 0.2032], ["O", 0.2432, 0.1378, 0.4576], ["Hf", 0.8618, 0.5214, 0.3079], ["Hf", 0.2413, 0.2089, 0.9573], ["O", 0.748, 0.881, 0.7303], ["O", 0.4724, 0.9009, 0.7445], ["Hf", 0.738, 0.4312, 0.0221], ["O", 0.2072, 0.575, 0.8811], ["O", 0.334, 0.6236, 0.1653], ["Hf", 0.064, 0.4858, 0.9667], ["Hf", 0.6008, 0.9392, 0.6244], ["O", 0.2868, 0.0382, 0.9061], ["Hf", 0.9568, 0.2319, 0.8386], ["Hf", 0.6212, 0.5755, 0.7443], ["Hf", 0.6797, 0.7251, 0.0864], ["O", 0.6832, 0.668, 0.8986], ["O", 0.1217, 0.619, 0.0866], ["O", 0.8459, 0.1, 0.1349], ["O", 0.8498, 0.1252, 0.3549], ["Hf", 0.6996, 0.0735, 0.0229], ["O", 0.4425, 0.5521, 0.7579], ["O", 0.9174, 0.0254, 0.5698], ["Hf", 0.1995, 0.9725, 0.1674], ["O", 0.85, 0.3587, 0.2027], ["O", 0.7416, 0.625, 0.3786], ["O", 0.6073, 0.3817, 0.2782], ["O", 0.6694, 0.4124, 0.849], ["Hf", 0.506, 0.9234, 0.2163], ["O", 0.3445, 0.4003, 0.2228], ["O", 0.5561, 0.7174, 0.6199], ["O", 0.2901, 0.1695, 0.118], ["O", 0.5968, 0.5377, 0.0775], ["O", 0.2263, 0.8441, 0.3001], ["O", 0.9156, 0.8383, 0.4066], ["O", 0.4592, 0.0374, 0.5446], ["Sc", 0.9851, 0.742, 0.0968], ["O", 0.5924, 0.9016, 0.0284], ["O", 0.2519, 0.0835, 0.6757], ["O", 0.834, 0.8344, 0.0115], ["O", 0.7067, 0.8584, 0.5018], ["O", 0.6751, 0.2636, 0.0631], ["O", 0.4911, 0.8625, 0.3844]]}, "run_times": ["r²SCAN and HSE06 on the channel's crystal in our DFT code (8 atoms): 59 s on 16 vCPUs (AMD EPYC).", "melt, quench and vibrations of the glass with PET-MAD, 6 runs (106 atoms): 2,211 to 2,326 s each on 4 vCPUs (AMD EPYC).", "r²SCAN relaxation of the glass in our DFT code, 6 runs (106 atoms): 157 to 809 s each on 16 vCPUs (AMD EPYC, Intel Xeon).", "levels of the glass in our DFT code, once with HSE06 and twice with dielectric-dependent PBE0, 6 runs (106 atoms): 526 to 819 s each on 16 vCPUs (AMD EPYC, Intel Xeon).", "melt and quench of the insulator on the channel with PET-MAD, 10 runs (277 atoms): 789 to 1,779 s each on 16 vCPUs (AMD EPYC, Intel Xeon).", "r²SCAN relaxation of the stack in our DFT code, 10 runs (277 atoms): 700 to 1,486 s each on 16 vCPUs (AMD EPYC, Intel Xeon)."]}